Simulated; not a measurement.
{"formula": "Am2Ge2O7", "space_group": "Fd-3m", "property": "lattice thermal conductivity", "of": {"temperature_K": 300}, "method": {"name": "the phonons' Boltzmann equation with three-phonon, four-phonon and isotope scattering but none by spins, and wave-like tunnelling between branches, on forces from r²SCAN", "program": "The DFT code, phono3py 4.13 and FourPhonon 1.3, with our own scripts for the force constants", "known_error": "In our test of r²SCAN near 300 K on 44 crystals that are bonded in three dimensions, it lay typically 13% above single crystals' measured values and 50% above polycrystals', and one in ten was off by a factor of 2. None of those was a metal or a magnet, or held hydrogen."}, "notes": ["The crystal is taken as perfectly ordered, and any mixing of its elements on one kind of site, as in a solid solution, would usually lower the conductivity, and greatly if their masses differ widely.", "The conductivity is a mean over directions, for the perfect lattice as it is at 0 K, whether or not that survives to this temperature.", "The force constants were fitted to the forces in 32 randomly displaced supercells, with Born charges found by perturbation theory with PBEsol+U, on the crystal as relaxed in that, with a U of 4 eV on Am.", "The forces are those of the ferromagnetic state that was calculated, at 0 K. Heat that the spins carry is left out, and so is their scattering of phonons. That scattering would lower the lattice's part, above all where the spins are disordered. In our test at 300 K, MnF₂, MnO and MnTe, and NiO and Fe₂O₃ with a U, came out at 0.7 to 1.4 times their measured conductivities, but Cr₂O₃ at 3.4 times.", "The strongest bonds set the cubic forces' share, which says little of a loosely held atom.", "The carriers' medians are weighted by the heat that each mode carries, and that of the free path needn't be the product of the other two. These medians follow whichever modes still carry the heat, so more scattering can raise them.", "Branches are counted from the lowest at each wavevector.", "The phonons' mesh has 343 wavevectors, and a listed mode's share of the heat is that of all its equivalent wavevectors together. The modes nearest Γ also stand for the longer waves that the mesh misses, so their shares, and those of the lowest frequencies, depend on the mesh.", "Tunnelling between branches is in the conductivity, and is left out of the shares of the heat and of the medians.", "The heat capacity and the diffusivity too are the vibrations' alone.", "Am is taken as one isotope, and the defects that radioactive decay leaves in a real crystal, which lower its conductivity, are left out.", "Wavevectors q are in the reciprocal axes of the conventional cell.", "The vibrations are calculated without spin–orbit coupling, which can shift them with such heavy atoms.", "We haven't tested the vibrations of any compound of Np, Pu, Am or Cm against measurement.", "The remaining notes are on the crystal's structure and ground state.", "Nearly all the compounds of Am from which the hull is built are copies of like elements' compounds, so a missing competing phase is likelier than usual.", "A partly filled 5f shell has several states in r²SCAN, and a calculation can end in one that is up to 0.1 eV per atom above the lowest, with another gap and another ranking of the magnetic orders. In our tests against measurement, r²SCAN bound trivalent americium too weakly, by about 0.8 eV for each Am atom, and tetravalent by 0.4. So it can make americium divalent where it really isn't.", "The ground state's moments on americium are the spins alone, without the orbital moments that spin–orbit coupling brings. In trivalent americium, the usual kind, the orbital moment cancels the spin, so americium may really have no moment.", "r²SCAN puts the filled 5f levels of americium too high and the empty ones too low, so the real gap may be much wider than r²SCAN's, as it was by 1.5 to 2 eV in our tests of three dioxides.", "The ground state's two gaps alone don't show whether spin–orbit coupling has inverted the bands.", "With spin–orbit coupling a gap in r²SCAN is usually too narrow, unless the bands are inverted, so it needn't be nearer the real one than the gap without.", "r²SCAN can choose the wrong magnetic order, or give one to a crystal that really has none."], "values": {"conductivity_W_per_m_K": 8.0, "isotopically_pure_conductivity_W_per_m_K": 8.0, "conductivity_in_100_nm_grains_W_per_m_K": 4.8, "frequency_below_which_heat_is_carried_in_100_nm_grains_cm-1": {"50%": 82, "90%": 241}, "percent_of_heat_by_the_lowest_three_branches_in_100_nm_grains": 42, "lattice_thermal_diffusivity_mm2_per_s": 2.9, "isochoric_heat_capacity_MJ_per_m3_K": 2.75, "heat_carriers": {"median_free_path_nm": 70, "median_speed_km_per_s": 2.6, "median_lifetime_ps": 22, "percent_of_heat_capacity_that_carries_half_the_heat": 0.6}, "frequency_below_which_heat_is_carried_cm-1": {"50%": 55, "90%": 208}, "percent_of_heat_by_frequency_cm-1": {"0 to 50": 39, "50 to 100": 36, "100 to 150": 5, "150 to 200": 8, "200 to 250": 7, "250 to 300": 1, "over 300": 4}, "percent_of_heat_by_branch": {"1": 22, "2": 18, "3": 19, "4": 1, "5": 1, "6": 11, "7 to 66": 28}, "modes_that_carry_the_most_heat": [{"branch": 3, "at": "q = (2/7, 0, 0)", "equivalent_wavevectors": 6, "frequency_cm-1": 53, "speed_km_per_s": 5.2, "lifetime_ps": 55, "percent_of_heat": 9.4}, {"branch": 3, "at": "q = (1/7, 1/7, 1/7)", "equivalent_wavevectors": 8, "frequency_cm-1": 48, "speed_km_per_s": 5.5, "lifetime_ps": 32, "percent_of_heat": 8.7}, {"branch": 6, "at": "q = (3/7, 1/7, 1/7)", "equivalent_wavevectors": 24, "frequency_cm-1": 83, "speed_km_per_s": 3.9, "lifetime_ps": 19, "percent_of_heat": 5.7}, {"branch": 1, "at": "q = (1/7, 1/7, 1/7)", "equivalent_wavevectors": 8, "frequency_cm-1": 26, "speed_km_per_s": 3.0, "lifetime_ps": 70, "percent_of_heat": 5.7}, {"branch": 2, "at": "q = (1/7, 1/7, 1/7)", "equivalent_wavevectors": 8, "frequency_cm-1": 26, "speed_km_per_s": 3.0, "lifetime_ps": 70, "percent_of_heat": 5.7}, {"branch": 1, "at": "q = (2/7, 2/7, 0)", "equivalent_wavevectors": 12, "frequency_cm-1": 40, "speed_km_per_s": 2.6, "lifetime_ps": 75, "percent_of_heat": 5.3}, {"branch": 6, "at": "q = (2/7, 2/7, 0)", "equivalent_wavevectors": 12, "frequency_cm-1": 73, "speed_km_per_s": 4.3, "lifetime_ps": 18, "percent_of_heat": 3.6}, {"branch": 2, "at": "q = (3/7, 1/7, 1/7)", "equivalent_wavevectors": 24, "frequency_cm-1": 47, "speed_km_per_s": 2.5, "lifetime_ps": 28, "percent_of_heat": 3.4}], "heat_capacity_weighted_anharmonic_linewidth_percent_of_frequency": 1.9, "cubic_forces_at_classical_thermal_displacements_percent_of_harmonic": 13, "four_phonon_percent_of_heat_carrying_phonons_scattering": 4, "tunnelling_percent_of_conductivity": 7}, "structure": {"origin_choice": 2, "cell": {"a": 10.105}, "sites": [["Am", "16c", 0, 0, 0], ["Ge", "16d", 0.5, 0.5, 0.5], ["O", "8a", 0.125, 0.125, 0.125], ["O", "48f", 0.4267, 0.125, 0.125]], "relaxed_in": "r²SCAN", "starting_structure": "a guess, made by putting other elements into another crystal's structure, with its cell estimated from like compounds, by learned potentials and a fit to DFT's volumes"}, "ground_state": {"method": "r²SCAN", "program": "dft", "energy_above_hull_meV_per_atom": 0, "magnetic_order": "ferromagnetic"}, "notes_on_the_results": {"notes": ["The conductivity would be 4% higher without four-phonon scattering, and unchanged in the relaxation-time approximation.", "Our own correction for the longest sound waves, which phono3py's mesh samples poorly, gives 16% of the conductivity.", "The grains' walls are taken to scatter every phonon. The conductivity in grains includes 0.54 W/(m K) of tunnelling, which was calculated again with the walls' scattering added to the modes' widths.", "Tunnelling isn't calculated again for the mean values without four-phonon scattering and with one isotope of each element, but is held at 0.54 W/(m K).", "By the fitted force constants, the lowest optical mode at Γ is 64 cm⁻¹, with 99% of its kinetic energy on Am; and the lowest mode of the waves that double the cell, at L, is 64 cm⁻¹, moving the atoms mostly across the wavevector, with 100% of its kinetic energy on Am. A mode can be low because its atoms are heavy, so these shares needn't show which atom is held most loosely.", "A separate calculation of its harmonic spectrum, by frozen waves, found no imaginary mode at its own wavevectors."]}, "run_times": {"this_property": ["Drawing of randomly displaced supercells: 1 s on 4 vCPUs (AMD EPYC).", "r²SCAN single point, 34 runs (spin-polarised): from 6.2 min (66 atoms, 24 k-points) to 1.8 h (110 atoms, 16 k-points) on 16 vCPUs, summing to 15 h.", "r²SCAN single point, 2 runs (110 atoms, 50 k-points, spin-polarised): 66 to 67 min each on 32 vCPUs (Intel Xeon).", "PBEsol+U single point, 5 runs (22 atoms, spin-polarised): from 10 s (3×3×3 k-mesh, light settings) to 41 s (4×4×4 k-mesh) on 4 vCPUs (Intel Xeon), summing to 2.0 min.", "PBEsol+U search for the lowest filling of the orbitals, 2 runs (22 atoms, 2×2×2 k-mesh, spin-polarised, light settings): 9 s each on 4 vCPUs (Intel Xeon).", "PBEsol+U relaxation (22 atoms, 4×4×4 k-mesh, spin-polarised, 5 steps): 76 s on 4 vCPUs (Intel Xeon).", "PBEsol+U single point with band energies (22 atoms, 6×6×6 k-mesh, bands at 21 k-points, spin-polarised): 24 s on 16 vCPUs (Intel Xeon).", "PBEsol+U single point with band energies (22 atoms, 6×6×6 k-mesh, bands at 2 k-points, spin-polarised): 62 s on 4 vCPUs (Intel Xeon).", "PBEsol+U DFPT permittivity and Born charges with their ground state (22 atoms, 5×5×5 k-mesh, 6×6×6 k-mesh for the field's response in a reduced basis, spin-polarised): 3.7 min on 16 vCPUs (Intel Xeon).", "phono3py and FourPhonon, phonon Boltzmann transport with three-phonon scattering and randomly sampled four-phonon processes, after a fit of force constants to given forces (22 atoms, 343 three-phonon q-points): 59 s on 16 vCPUs (AMD EPYC).", "Together these used 305 vCPU-hours."]}}